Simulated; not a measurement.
{"formula": "La2Ni4GaSb3", "space_group": "P-4m2", "property": "Mössbauer parameters", "of": {"nucleus": "121Sb"}, "method": {"name": "r²SCAN", "program": "dft", "known_error": "In our tests its isomer shifts missed 16 measured ones by 0.5 mm/s on average, and its quadrupole couplings missed 83 measured ones of various elements, three of them Sb's, by 10% in the median."}, "notes": ["The parameters are for atoms at rest. Velocities are for the γ ray of 37.13 keV. The coupling is eQVzz, for the ground level's tabulated quadrupole moment Q of −543 mb (Stone, IAEA, INDC(NDS)-0833, 2021). A site's number counts its element's sites in the structure's order.", "The isomer shift is against InSb, from the density at the nucleus by a straight line that is fitted to the measured shifts of 16 sites. In our tests that line put InSb itself at +0.47 mm/s, and not at zero. How well it ranks similar crystals hasn't been tested.", "Spin–orbit coupling is left out, which can move the gradients at and beside Sb. In our tests it moved some heavy elements' by next to nothing, and Bi's in Bi₂Se₃ by over half."], "values": {"sites": {"Sb1": {"isomer_shift_mm_per_s": 1.92, "quadrupole_coupling_mm_per_s": 6.65, "Vzz_1e21_V_per_m2": -15.2, "asymmetry": 0, "Vzz_axis": "along c"}, "Sb2": {"isomer_shift_mm_per_s": 2.18, "quadrupole_coupling_mm_per_s": -1.69, "Vzz_1e21_V_per_m2": 3.85, "asymmetry": 0.5, "Vzz_axis": "along c (towards a neighbouring Ni)"}}, "mean_isomer_shift_mm_per_s": 2.09}, "structure": {"cell": {"a": 4.368, "c": 10.149}, "sites": [["La", "2g", 0, 0.5, 0.2477], ["Ni", "1a", 0, 0, 0], ["Ni", "1b", 0.5, 0.5, 0], ["Ni", "2g", 0, 0.5, 0.6204], ["Ga", "1c", 0.5, 0.5, 0.5], ["Sb", "1d", 0, 0, 0.5], ["Sb", "2g", 0, 0.5, 0.8705]], "relaxed_in": "r²SCAN", "starting_structure": "a calculated one from the Alexandria database"}, "ground_state": {"method": "r²SCAN", "program": "dft", "energy_above_hull_meV_per_atom": 26, "magnetic_order": "none"}, "notes_on_the_results": {"notes": ["By Löwdin's projections, Sb1's valence shell holds 1.48 s and 3.50 p electrons, of which the p orbital along the axis of Vzz holds 1.29 electrons, and the two across it 1.11 each on average; Sb2's valence shell holds 1.53 s and 3.74 p electrons, of which the p orbital along the axis of Vzz holds 1.23 electrons, and the two across it 1.26 each on average. These counts move charge from anions to cations, so they compare only between sites with like neighbours, and to about 0.03 electron. In our tests an imbalance of under 0.2 electron followed the gradient poorly. In a few test crystals an s electron was worth about −19 mm/s of shift, and a p electron +1."]}, "run_times": {"this_property": ["r²SCAN single point with electric field gradients (10 atoms, 2,028 k-points): 41 s on 16 vCPUs (AMD EPYC).", "r²SCAN single point with electric field gradients (10 atoms, 968 k-points): 83 s on 4 vCPUs (AMD EPYC).", "r²SCAN single point (10 atoms, 486 k-points): 62 s on 4 vCPUs (AMD EPYC).", "Together these used 21 vCPU-minutes."]}}